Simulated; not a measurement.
{"formula": "Na2AgPbF8", "space_group": "Cmmm", "property": "electric field gradients and quadrupole couplings", "method": {"name": "r²SCAN", "program": "dft", "known_error": "In our tests on 74 crystals, none a known magnet or with a U, 83 quadrupole couplings lay typically 10% from the measured ones, but small ones can be far off, and in four salts with nearly degenerate d orbitals Fe's Mössbauer splittings were mostly 1.6 to 3 times too large."}, "notes": ["The gradients are for atoms at rest. Vzz is the tensor's principal value of largest size. A coupling is the size of eQVzz/h, for the isotope's tabulated quadrupole moment Q (Stone, IAEA, INDC(NDS)-0833, 2021). A site's number counts its element's sites in the structure's order.", "Spin–orbit coupling is left out, which can move the gradients at and beside Pb. In our tests it moved some heavy elements' by next to nothing, and Bi's in Bi₂Se₃ by over half.", "We haven't compared a gradient at Pb with measurement, so the known error doesn't cover it.", "The gradients are those of the magnetic state, whose order, uneven filling of the orbitals or slight distortion can give a site a gradient or an asymmetry that the structure's symmetry forbids. Where it makes a site's atoms differ, the largest is given. An NQR line leaves out the hyperfine field of that order, which would split it.", "The remaining notes are on the crystal's structure and ground state.", "r²SCAN can choose the wrong magnetic order, or give one to a crystal that really has none."], "caution": "The crystal's structure or ground state is in some doubt; see the notes after the results.", "structure": {"cell": {"a": 6.941, "b": 7.295, "c": 7.078}, "sites": [["Na", "4k", 0, 0, 0.2414], ["Ag", "2b", 0.5, 0, 0], ["Pb", "2c", 0.5, 0, 0.5], ["F", "4g", 0.2104, 0, 0], ["F", "4h", 0.2035, 0, 0.5], ["F", "8n", 0, 0.3114, 0.278]], "relaxed_in": "r²SCAN", "starting_structure": "a calculated one from the Alexandria database"}, "values": {"sites": {"Na": {"Vzz_1e21_V_per_m2": -0.47, "asymmetry": 0.08, "Vzz_axis": "along c", "isotope": "23Na", "quadrupole_coupling_size_MHz": 1.19, "highest_NQR_line_MHz": 0.593}, "Ag": {"Vzz_1e21_V_per_m2": 10.6, "asymmetry": 0.38}, "Pb": {"Vzz_1e21_V_per_m2": 12.4, "asymmetry": 0.16}, "F1": {"Vzz_1e21_V_per_m2": 14.3, "asymmetry": 0.1}, "F2": {"Vzz_1e21_V_per_m2": 14.1, "asymmetry": 0.1}, "F3": {"Vzz_1e21_V_per_m2": 12.0, "asymmetry": 0.49}}}, "ground_state": {"method": "r²SCAN", "program": "dft", "energy_above_hull_meV_per_atom": 32, "magnetic_order": "antiferromagnetic"}, "notes_on_the_results": {"notes": ["The remaining notes are on the crystal's structure and ground state.", "The crystal's relaxation began in space group P-1 with 12 atoms in the primitive cell, and ended within 0.03 Å of the higher symmetry of space group Cmmm.", "Without a U, the gap in r²SCAN of a compound with moments on an open d shell can be several times too narrow."]}, "run_times": {"this_property": ["r²SCAN single point with electric field gradients (24 atoms, 120 k-points, spin-polarised): 28 s on 16 vCPUs (Intel Xeon)."]}}